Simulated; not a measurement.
{"formula": "AuTi4S8", "space_group": "F-43m", "property": "electric field gradients and quadrupole couplings", "method": {"name": "r²SCAN", "program": "dft", "known_error": "In our tests on 74 crystals, 83 quadrupole couplings of various elements lay typically 10% from the measured ones, and within 25% four times in five, though small ones can be far off."}, "notes": ["The gradients are for atoms at rest. Vzz is the tensor's principal value of largest size. A coupling is the size of eQVzz/h, for the isotope's tabulated quadrupole moment Q (Stone, IAEA, INDC(NDS)-0833, 2021). A site's number counts its element's sites in the structure's order.", "Spin–orbit coupling is left out, which can move the gradients at and beside Au. In our tests it moved some heavy elements' by next to nothing, and Bi's in Bi₂Se₃ by over half."], "caution": "Some of these results are doubtful; see the notes after them.", "structure": {"cell": {"a": 10.104}, "sites": [["Au", "4a", 0, 0, 0], ["Ti", "16e", 0.3795, 0.3795, 0.3795], ["S", "16e", 0.1363, 0.1363, 0.1363], ["S", "16e", 0.6193, 0.6193, 0.6193]], "relaxed_in": "r²SCAN", "starting_structure": "a calculated one from the Alexandria database"}, "values": {"sites": {"Au": {"Vzz_1e21_V_per_m2": 0.0}, "Ti": {"Vzz_1e21_V_per_m2": 0.97, "asymmetry": 0.0, "Vzz_axis": "along ⟨111⟩", "isotope": "49Ti", "quadrupole_coupling_size_MHz": 5.8, "highest_NQR_line_MHz": 1.24}, "S1": {"Vzz_1e21_V_per_m2": 4.18, "asymmetry": 0.0, "isotope": "33S", "quadrupole_coupling_size_MHz": 7.01, "highest_NQR_line_MHz": 3.5}, "S2": {"Vzz_1e21_V_per_m2": -1.02, "asymmetry": 0.0, "isotope": "33S", "quadrupole_coupling_size_MHz": 1.7, "highest_NQR_line_MHz": 0.852}}}, "ground_state": {"method": "r²SCAN", "program": "dft", "energy_above_hull_meV_per_atom": 54, "magnetic_order": "none"}, "notes_on_the_results": {"notes": ["Among the atoms of Ti, Vzz lies along 4 different directions.", "At S1 and S2, a coarser mesh of k-points may change the gradient by up to a quarter, or by 0.04 × 10²¹ V/m² where it is small."]}, "run_times": {"this_property": ["r²SCAN single point with electric field gradients, 2 runs (13 atoms): 12 s (7×7×7 k-mesh) and 19 s (9×9×9 k-mesh) on 4 vCPUs (AMD EPYC)."]}}